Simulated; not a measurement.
{"formula": "AlVO4", "space_group": "P-1", "property": "point defect", "of": {"defect": "interstitial Al"}, "method": {"name": "r²SCAN supercell at one k-point, searched from several starting structures in PBEsol, corrected for its size, and set against HSE06's band edges", "program": "VASP 6.6.1, with our DFT code for the band edges and the permittivity, and pydefect 0.10.1 for the correction", "known_error": "This sort of defect wasn't checked systematically, but donors' levels deeper than 0.1 eV were 0.4 eV from measured ones on average, and anion vacancies' 0.6 eV; formation energies were 0.5 eV off for Schottky and Frenkel pairs, nearly all in halides, and a like calculation of neutral oxygen vacancies was 0.8 eV off."}, "notes": ["Charges from +3 to −1 were calculated, in a supercell of 108 atoms whose images lie 10.7 Å apart. There, at one mean-value k-point, away from Γ, VASP relaxed 17 defect structures with PBEsol, and then, with r²SCAN, the best at each charge that the defect held. A relaxation stops, often at its first step in the second functional, once it is predicted to gain under 4 meV more in the first or 8 meV in the second, and that gain is counted. One that runs out of steps may have up to 50 meV left. The size correction (after Kumagai and Oba) uses a static permittivity of 7.8 to 9.4 by axis.", "The remaining notes are on the crystal's structure and ground state.", "In our tests on thirteen oxides of pentavalent V, the gap in r²SCAN was from 13% narrower than the measured one to 30% wider, and more often wider."], "caution": "Some of these results are doubtful; see the notes after them.", "values": {"host_band_gap_eV": 4.72, "stable_charges": [3, 2, 1, 0], "transition_levels": [{"charges": "+3/+2", "above_valence_band_eV": 1.75, "below_conduction_band_eV": 2.97}, {"charges": "+2/+1", "above_valence_band_eV": 3.13, "below_conduction_band_eV": 1.59}, {"charges": "+1/0", "above_valence_band_eV": 3.5, "below_conduction_band_eV": 1.21}], "formation_energy_with_fermi_level_at_valence_band_top_eV": {"+3": -4.84, "+2": -3.09, "+1": 0.04, "0": 3.54}, "formation_energy_with_fermi_level_in_mid_gap_eV": 1.62, "growth_for_these_energies": {"favours_the_defect": "most", "chemical_potentials_from_elements_at_0_K_eV": {"Al": -5.29}, "in_equilibrium_with": ["solid Al₂O₃ from the Materials Project", "solid V₉O₁₇"]}, "opposite_growth": {"chemical_potentials_from_elements_at_0_K_eV": {"Al": -6.83}, "in_equilibrium_with": ["O₂ gas at 1000 K and 1 bar", "solid V₂O₅ from our own calculations"], "adds_to_formation_energy_eV": 1.54}, "unpaired_electrons": {"+3": 0, "+2": 1, "+1": 2, "0": 1}, "capture_of_a_carrier": {"charge_before": 3, "captures": "electron", "zero_phonon_line_eV": 2.97, "relaxation_energy_eV": 1.12, "mean_phonon_energy_meV": 54, "huang_rhys_factor": null, "classical_barrier_to_nonradiative_capture_eV": 0.76, "emission_peak_if_radiative_eV": 1.85, "emission_width_at_300_K_eV": 0.66}}, "structure": {"cell": {"a": 6.523, "b": 7.744, "c": 9.12, "alpha": 96.21, "beta": 107.21, "gamma": 101.43}, "sites": [["Al", "2i", 0.0372, 0.1926, 0.4924], ["Al", "2i", 0.2509, 0.8003, 0.0918], ["Al", "2i", 0.4609, 0.383, 0.7101], ["V", "2i", 0.0029, 0.4963, 0.7552], ["V", "2i", 0.196, 0.1002, 0.8438], ["V", "2i", 0.4831, 0.1997, 0.3751], ["O", "2i", 0.0426, 0.2007, 0.9255], ["O", "2i", 0.0492, 0.0233, 0.6427], ["O", "2i", 0.0492, 0.349, 0.3522], ["O", "2i", 0.1553, 0.3684, 0.6741], ["O", "2i", 0.1594, 0.5976, 0.9319], ["O", "2i", 0.2486, 0.6353, 0.2365], ["O", "2i", 0.2529, 0.7972, 0.5326], ["O", "2i", 0.2577, 0.935, 0.9342], ["O", "2i", 0.3546, 0.2267, 0.5239], ["O", "2i", 0.3582, 0.0093, 0.246], ["O", "2i", 0.4562, 0.2427, 0.8612], ["O", "2i", 0.4778, 0.3818, 0.2852]], "relaxed_in": "r²SCAN", "starting_structure": "a calculated one from the Materials Project"}, "ground_state": {"method": "r²SCAN", "program": "our DFT code", "energy_above_hull_meV_per_atom": 0, "magnetic_order": "none"}, "notes_on_the_results": {"notes": ["Aligned by the mean electrostatic potential, HSE06's valence-band top lies 0.73 eV below r²SCAN's, and its conduction-band bottom 0.53 eV above r²SCAN's, whose gap is 3.45 eV with the supercell's settings. Unless it is said below, a deep level stays put while those edges move, so its depth changes by that edge's shift.", "At a charge of +3, it has 5 O at 1.79 to 1.97 Å. At a charge of +2, with one unpaired electron and 85% of the atoms' spin on one V, it has 4 O at 1.75 to 1.91 Å, and one V atom has moved 1.3 Å away from it. At a charge of +1, with two unpaired electrons and 71% of the atoms' spin on two V, it has 4 O at 1.75 to 1.90 Å, and one V atom has moved 1.3 Å away from it. At a charge of 0, with one unpaired electron and 89% of the atoms' spin on three V, it has 4 O at 1.77 to 1.86 Å.", "From its element at 0 K, whatever else that would form, it costs 5.30 eV less.", "At a charge of +3 the defect can capture an electron from the conduction-band bottom, which frees 2.97 eV. The atoms then move, by 12.8 amu^½ Å in mass-weighted distance, and give 1.12 eV to phonons, so the emission peaks at 1.85 eV. Of that relaxation, 0.35 eV is the correction for the cell's size, mostly for the ions' polarisation beyond it. The motion and its forces are only those within the cell. By the forces that set off that motion, the phonons' mean energy is 54 meV, and so the Huang–Rhys factor is 21. That makes the band 0.58 eV wide at half its height in the cold, and 0.66 eV at 300 K. The two states' parabolas cross 0.76 eV up, which is the classical barrier to capture without light. Any error in HSE06's gap passes into these energies. Stiff modes rule the phonons' mean energy, and far softer ones the atoms' motion, so that Huang–Rhys factor can't be trusted. The electron is taken from its band's edge, though by this method it first traps itself in this crystal, by 0.90 eV, which would lower the zero-phonon line by as much. In our tests in GaN, this method's emission peaks were 0.15 to 0.9 eV too low.", "With the Fermi level at the valence-band top, the formation energy is 10.36 eV at a charge of −1. By these runs that charge is never stable, and in a larger cell the defect may not keep it.", "O₂ is taken as no richer than at 1000 K and 1 bar, and all else is at 0 K. With the Fermi level less than 1.61 eV above the valence-band top its energy is below zero, so it would form until it had pushed the Fermi level back.", "The size correction reaches 2.2 eV, so the energy at a charge of +3 is less sure. Each charge's spin was chosen in PBEsol, at a k-point that splits degenerate levels, so a higher one may be the true one. Only its likeliest places were calculated, so a lower one may have been missed. Only the nearest neighbours are listed, so longer bonds may be left out. In such a compound of V, HSE06's gap may be too wide as well as too narrow, and the levels' depths err with it. The edges' error also passes into the formation energies of charged states, and of those with a shallow or localised carrier."]}, "run_times": {"this_property": ["Our DFT code, r²SCAN single point (36 atoms, 24 k-points): 8 s on 16 vCPUs (AMD EPYC).", "Our DFT code, HSE06 single point with band energies (36 atoms, 12 k-points, bands at 4 k-points): 3.2 min on 16 vCPUs (AMD EPYC).", "Our DFT code, r²SCAN single point with band energies (36 atoms, 60 k-points, bands at 4 k-points): 13 s on 16 vCPUs (AMD EPYC).", "Our DFT code, r²SCAN DFPT Γ-point phonons, permittivity and Born charges with their ground state (36 atoms, 24 k-points, further k-points of its own for the field's response): 1.7 min on 16 vCPUs (AMD EPYC).", "pydefect, finite-size charge corrections, 19 runs: 2 to 3 s each on 4 vCPUs, summing to 43 s.", "Its runs, timed or not, include those on the perfect crystal, and any on an element, but not those behind its hull of competing phases."]}}